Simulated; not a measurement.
{"formula": "Ti8FeNi3", "space_group": "P4/mmm", "property": "relaxed structure and formation energy", "method": {"name": "r²SCAN", "program": "dft", "known_error": "On alloys and other crystals with few anions or none in our tests, it missed measured formation enthalpies by 0.05 eV per atom and volumes by 1.5% on average. Its competing phases and elements may have used any of our builds. Put on one zero, their energies agreed within 0.13 meV per atom in nine of ten, but about one magnetic run in fifty ended in another state."}, "notes": ["A learned potential took the relaxation's first steps, and DFT finished it. No distortion of lower symmetry was looked for, except any that an order of spins or orbitals brings, so the crystal may be unstable against one.", "The hull is built from a list of measured and predicted phases of these elements, in the same method. Most of those were relaxed by a learned potential and then loosely by DFT, which in a few left the potential's cell as it was.", "In our tests the cohesive energies of 22 transition metals missed by 0.4 eV per atom on average, and a compound carries its elements' errors in proportion.", "The states at the Fermi level are averaged over about 0.1 eV.", "A label such as Ti1 counts that element's sites, in the structure's order.", "The formation energy is relative to ω-Ti (lower in r²SCAN than its usual form), ferromagnetic bcc Fe and ferromagnetic fcc Ni.", "Our list of phases has no other structure of this formula, so none was compared.", "r²SCAN puts the magnetic metals Cr, Fe and Co too low in energy beside many of their compounds, so one that has been made can seem unstable, most of all where that element is among its competing phases. In our tests, the formation energies of CoSb, Co₂P, Zr₂Co, HfCo₂, FeGe, FeSi and Cr₃Si lay about 0.1 to 0.2 eV per atom above measured ones, but those of Pt's alloys with Cr or Fe (CrPt₃, FePt, FePt₃ and Fe₃Pt) lay about as far below."], "structure": {"cell": {"a": 2.983, "c": 19.328}, "sites": [["Ti", "2g", 0, 0, 0.1698], ["Ti", "2g", 0, 0, 0.3275], ["Ti", "2h", 0.5, 0.5, 0.0753], ["Ti", "2h", 0.5, 0.5, 0.421], ["Fe", "1a", 0, 0, 0], ["Ni", "1b", 0, 0, 0.5], ["Ni", "2h", 0.5, 0.5, 0.2487]], "relaxed_in": "r²SCAN", "before_relaxation": {"source": "a guess, made by putting other elements into another crystal's structure, and relaxing or resizing it with learned potentials", "space_group": "P4/mmm", "cell": {"a": 2.989, "c": 19.407}, "sites": [["Ti", "2g", 0, 0, 0.1703], ["Ti", "2g", 0, 0, 0.3273], ["Ti", "2h", 0.5, 0.5, 0.0753], ["Ti", "2h", 0.5, 0.5, 0.4211], ["Fe", "1a", 0, 0, 0], ["Ni", "1b", 0, 0, 0.5], ["Ni", "2h", 0.5, 0.5, 0.248]]}}, "values": {"formation_energy_eV_per_atom": -0.229, "energy_above_hull_meV_per_atom": 19, "cohesive_energy_eV_per_atom": 4.9, "band_gap_eV": 0.0, "states_at_fermi_level_per_eV_per_atom": 0.76, "unenhanced_sommerfeld_coefficient_mJ_per_K2_per_mol_of_atoms": 1.79, "density_g_per_cm3": 5.94, "volume_Å3_per_atom": 14.33, "magnetic_order": "none", "dimensions_of_bonding": 3, "is_polar": false, "nearest_neighbours_Å": {"Ti–Fe": 2.56, "Ti–Ni": 2.6}, "neighbours": {"Ti1, Ti2 and Ti4": "4 Ni at 2.60 Å and 9 Ti at 2.78 to 3.05 Å", "Ti3": "4 Fe at 2.56 Å and 9 Ti (4 at 2.79, 1 at 2.91 and 4 at 2.98 Å)", "Fe": "8 Ti at 2.56 Å and 4 Fe at 2.98 Å", "Ni1 and Ni2": "8 Ti at 2.60 Å and 4 Ni at 2.98 Å"}, "lowest_mixture_of_other_formulas": [{"formula": "Ti2Ni", "space_group": "Fd-3m", "share_of_atoms": 0.75, "formation_energy_eV_per_atom": -0.28, "structure_is_from": "the Materials Project"}, {"formula": "TiFe", "space_group": "Pm-3m", "share_of_atoms": 0.167, "formation_energy_eV_per_atom": -0.228, "structure_is_from": "the Materials Project"}, {"formula": "Ti", "share_of_atoms": 0.083}], "energy_above_that_mixture_meV_per_atom": 19}, "notes_on_the_results": {"notes": ["The relaxed crystal is itself among the listed phases, one built by analogy with a form of Ti₈NiCu₃.", "No lower state came from starting with parallel or opposed spins. The first, coarse run had moments, which died in the relaxation."]}, "run_times": {"relaxation_and_ground_state": ["The learned potential PET-OMat, first guess at the structure, which DFT may not use (12 atoms): 13 s on 4 vCPUs (AMD EPYC).", "r²SCAN single point, 8 runs (12 atoms): from 12 s (196 k-points, light settings) to 41 s (196 k-points, spin-polarised, light settings) on 4 vCPUs, summing to 3.1 min.", "r²SCAN single point, 7 runs (24 atoms, spin-polarised, light settings): from 20 s (98 k-points) to 34 s (144 k-points) on 16 vCPUs (AMD EPYC), summing to 3.1 min.", "r²SCAN relaxation, 7 runs: from 16 s (12 atoms, 576 k-points, 4 steps) to 2.0 min (24 atoms, 98 k-points, spin-polarised, 8 steps) on 16 vCPUs (AMD EPYC), summing to 5.9 min.", "r²SCAN single point (12 atoms, 162 k-points, spin-polarised, light settings): 6.5 min on 4 vCPUs (AMD EPYC).", "r²SCAN single point, 2 runs (12 atoms, spin-polarised, light settings): 2.3 min (256 k-points) and 2.9 min (196 k-points) on 16 vCPUs (AMD EPYC).", "r²SCAN single point, with its SCF unconverged (12 atoms, 256 k-points, spin-polarised, light settings): 4.0 min on 4 vCPUs (Intel Xeon).", "r²SCAN single point with band energies (12 atoms, 242 k-points, bands at 155 k-points): 13 s on 16 vCPUs (AMD EPYC).", "Together these used 4.8 vCPU-hours."]}}